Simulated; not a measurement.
{"formula": "S", "space_group": "P3_221", "property": "Raman spectrum", "method": {"name": "harmonic modes at Γ, from force constants by displacements in r²SCAN+rVV10, and Born charges and Raman tensors by perturbation theory in r²SCAN, with Placzek's formula for a powder's areas at 532 nm and 300 K, off resonance", "program": "The DFT code, with our own scripts for the modes, their symmetries and their areas", "known_error": "In our tests on 40 insulators, half of 110 measured Raman lines were met within 1.4%, and nine in ten within 7%; the line of largest area was the one that is measured strongest in 8 of 10 crystals (whose spectra we took from memory), and no efficiency was set against a measured one."}, "notes": ["Strongest means of largest area. Widths aren't calculated, and a narrow line may stand taller.", "Only a few kinds of bond are examined in naming a mode's motion, so it may also stretch others.", "Polar modes are given at their transverse frequencies, with only the Raman area that is scattered within about 15 cm⁻¹ of those. Their longitudinal and oblique waves scatter at other frequencies, and are left out of the lines, the total and the shares.", "The remaining notes are on the crystal's structure and ground state.", "Another structure of this formula, a measured one (COD 9011362) in space group Fddd, made of separate S₈ molecules, lies 22 meV per atom below the crystal.", "The gap in r²SCAN+rVV10 is typically 20 to 30% too narrow, by our tests."], "caution": "Some of these results are doubtful; see the notes after them.", "structure": {"cell": {"a": 7.526, "c": 4.368}, "sites": [["S", "3a", 0.1132, 0, "2/3"], ["S", "6c", 0.234, 0.6888, 0.0953]], "relaxed_in": "r²SCAN+rVV10", "starting_structure": "a calculated one from the Materials Project"}, "values": {"lines_allowed_by_symmetry": 12, "strongest_line_cm-1": 482, "strongest_line_percent_of_area": 30, "strongest_line_efficiency_1e-9_per_cm_per_sr": 1100, "total_efficiency_1e-9_per_cm_per_sr": 3600, "lines": [{"frequency_cm-1": 23, "symmetry": "A1", "area_percent_of_strongest": null}, {"frequency_cm-1": 72, "symmetry": "E", "area_percent_of_strongest": 32}, {"frequency_cm-1": 72, "symmetry": "A1", "area_percent_of_strongest": 5}, {"frequency_cm-1": 81, "symmetry": "E", "area_percent_of_strongest": "<1"}, {"frequency_cm-1": 224, "symmetry": "E", "area_percent_of_strongest": 12}, {"frequency_cm-1": 233, "symmetry": "E", "area_percent_of_strongest": 47}, {"frequency_cm-1": 247, "symmetry": "E", "area_percent_of_strongest": 8}, {"frequency_cm-1": 418, "symmetry": "E", "area_percent_of_strongest": 50, "kinetic_energy_and_motion": "stretches S–S"}, {"frequency_cm-1": 427, "symmetry": "E", "area_percent_of_strongest": 16, "kinetic_energy_and_motion": "stretches S–S"}, {"frequency_cm-1": 430, "symmetry": "E", "area_percent_of_strongest": 6, "kinetic_energy_and_motion": "stretches S–S"}, {"frequency_cm-1": 482, "symmetry": "A1", "area_percent_of_strongest": 100, "kinetic_energy_and_motion": "stretches S–S"}, {"frequency_cm-1": 505, "symmetry": "A1", "area_percent_of_strongest": 55, "kinetic_energy_and_motion": "stretches S–S"}], "optical_modes_by_where_symmetry_allows_them": {"Raman": "4A1", "infrared": "4A2", "Raman and infrared": "8E"}, "mean_electronic_permittivity": 5.49}, "ground_state": {"method": "r²SCAN+rVV10", "program": "dft", "energy_above_hull_meV_per_atom": 22, "magnetic_order": "none"}, "notes_on_the_results": {"notes": ["Its lines under 50 cm⁻¹ aren't counted among the strongest, in the shares or in the efficiencies. They lie close to the laser's own line, and their areas go nearly as the inverse square of an unsure frequency. As calculated, and in percent of the strongest line above 50 cm⁻¹, the area is 32 at 23 cm⁻¹.", "In the vibration at 482 cm⁻¹, with the largest move of an atom taken as 0.1 Å, the first-order changes of length include +0.02 to +0.12 Å for S–S (2.06 to 2.07 Å long).", "For the three strongest lines above 50 cm⁻¹, the sites with at least 15% of the kinetic energy are: S1 (95%) in the A1 line at 482 cm⁻¹; S2 (95%) in the A1 line at 505 cm⁻¹; S1 (97%) in the E line at 418 cm⁻¹. An element's sites are numbered in the structure's order.", "With a least direct gap of only 2.30 eV in r²SCAN+rVV10, the Raman strengths are rough, and in our test a gap of 1.2 eV gave ZnO the wrong strongest line. They grow fast as a gap narrows, so any error in the gap shows in them, and a laser of 2.33 eV that is near the real gap, or above it, gives other strengths, by resonance.", "In its harmonic spectrum, by frozen waves, a mode at Γ or on the zone's boundary is too soft, beside the calculation's noise, to be sure of its frequency or that it's real."]}, "run_times": {"this_property": ["r²SCAN+rVV10 finite-difference Γ-point phonons with their ground state (9 atoms, 72 k-points): 2.2 min on 4 vCPUs (Intel Xeon Platinum 8375C).", "r²SCAN DFPT permittivity and Born charges with their ground state (9 atoms, 72 k-points, 243-point k-mesh for the density and further k-points of its own for the field's response): 28 s on 4 vCPUs (AMD EPYC 9R45).", "r²SCAN DFPT Raman tensors and χ⁽²⁾ with their ground state (9 atoms, 54 k-points, 396-point k-mesh for the density and further k-points of its own for the field's response): 65 s on 16 vCPUs (AMD EPYC).", "Together these used 28 vCPU-minutes."]}}